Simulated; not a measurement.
{"formula": "AmSb5O12", "space_group": "R-3m", "property": "relaxed structure and formation energy", "method": {"name": "r²SCAN", "program": "dft", "known_error": "On compounds of Pa to Cm in our tests, with or without rVV10, it missed over 50 measured formation enthalpies by 0.07 to 0.08 eV per atom and 147 volumes by 2.2% on average."}, "notes": ["DFT took every step of the relaxation. No distortion of lower symmetry was looked for, except any that an order of spins or orbitals brings, so the crystal may be unstable against one.", "The values with spin–orbit coupling rest on a further run, with no atom moved and the spins started along c. All the others leave it out. With Pa to Cm we haven't tested the coupling's effect on the formation energy against measurement, and it can differ much between functionals and between programs.", "The hull is built from a list of measured and predicted phases of these elements, in the same method. Most of those were relaxed by a learned potential and then loosely by DFT, which in a few left the potential's cell as it was.", "In our tests the cohesive energies of Th to Cm missed by up to 1 eV per atom.", "The density takes Am's mass number as 243.", "A label such as Sb1 counts that element's sites, in the structure's order.", "Our list of phases has no other structure of this formula, so none was compared.", "Nearly all the compounds of Am from which the hull is built are copies of like elements' compounds, so a missing competing phase is likelier than usual.", "A partly filled 5f shell has several states in r²SCAN, and a calculation can end in one that is up to 0.1 eV per atom above the lowest, with another gap and another ranking of the magnetic orders. In our tests against measurement, r²SCAN bound trivalent americium too weakly, by about 0.8 eV for each Am atom, and tetravalent by 0.4. So it can make americium divalent where it really isn't.", "The moments on americium are the spins alone, without the orbital moment. In trivalent americium, the usual kind, the orbital moment cancels the spin, so americium may really have no moment.", "Americium has no stable isotope, so this crystal is radioactive.", "With spin–orbit coupling a gap in r²SCAN is usually too narrow, so it needn't be nearer the real one than the gap without.", "r²SCAN can choose the wrong magnetic order, or give one to a crystal that really has none."], "caution": "Some of these results are doubtful; see the notes after them.", "structure": {"cell": {"a": 7.304, "c": 16.26}, "sites": [["Am", "3a", 0, 0, 0], ["Sb", "6c", 0, 0, 0.3505], ["Sb", "9d", 0.5, 0, 0.5], ["O", "18h", 0.1242, 0.8758, 0.1322], ["O", "18h", 0.1316, 0.8684, 0.7151]], "relaxed_in": "r²SCAN", "before_relaxation": {"source": "a guess, made by putting other elements into another crystal's structure, with its cell estimated from like compounds, by learned potentials and a fit to DFT's volumes", "space_group": "R-3m", "cell": {"a": 7.26, "c": 16.352}, "sites": [["Am", "3a", 0, 0, 0], ["Sb", "6c", 0, 0, 0.3509], ["Sb", "9d", 0.5, 0, 0.5], ["O", "18h", 0.1252, 0.8748, 0.1316], ["O", "18h", 0.1315, 0.8685, 0.7154]]}}, "values": {"formation_energy_eV_per_atom": -1.771, "energy_above_hull_meV_per_atom": 11, "cohesive_energy_eV_per_atom": 4.5, "band_gap_eV": 0.6, "gap_is_direct": false, "least_direct_gap_eV": 0.64, "density_g_per_cm3": 6.92, "volume_Å3_per_atom": 13.91, "magnetic_order": "ferromagnetic", "kind_of_order_is_decided_in_this_method": false, "net_moment_μB_per_formula_unit": 6.0, "formation_energy_with_spin_orbit_eV_per_atom": -1.765, "band_gap_with_spin_orbit_eV": 0.4, "dimensions_of_bonding": 3, "is_polar": false, "nearest_neighbours_Å": {"Sb–O": 1.97, "Am–O": 2.66}, "neighbours": {"Am": "12 O (6 at 2.66 and 6 at 2.67 Å) [AmO₁₂ icosahedron]", "Sb1": "3 O at 1.98 Å [SbO₃ trigonal pyramid]", "Sb2": "6 O (2 at 1.97 and 4 at 1.98 Å) [SbO₆ octahedron, angles 83 to 97°]", "O1": "2 Sb at 1.98 Å (135° apart) and 1 Am at 2.66 Å", "O2": "2 Sb at 1.97 and 1.98 Å (136° apart) and 1 Am at 2.67 Å"}, "shortest_distances_of_other_pairs_Å": {"Am–Sb": 3.43, "Sb–Sb": 3.65}, "lowest_mixture_of_other_formulas": [{"formula": "SbO2", "space_group": "C2/c", "share_of_atoms": 0.667, "formation_energy_eV_per_atom": -1.499, "structure_is_from": "the Materials Project"}, {"formula": "AmSbO4", "space_group": "P2_1/c", "share_of_atoms": 0.333, "formation_energy_eV_per_atom": -2.351, "structure_is_by_analogy": true}], "energy_above_that_mixture_meV_per_atom": 11}, "notes_on_the_results": {"notes": ["Through its 12 O, Am shares faces with 6 Sb, and corners with 6 Sb. Through its 3 O, Sb1 shares corners with 3 Am and 3 Sb (Sb–O–Sb 136°). Through its 6 O, Sb2 shares faces with 2 Am, and corners with 6 Sb (Sb–O–Sb 135 to 136°).", "The formation energy is relative to distorted double hcp Am (antiferromagnetic in r²SCAN, unlike the real metal), rhombohedral Sb and O₂ molecules.", "The relaxed crystal is itself among the listed phases, one built by analogy with a form of LaSb₅O₁₂.", "The magnetic order is undecided, since the lowest states are too close to rank with confidence.", "A distortion to a lower symmetry strains the crystal by up to 0.3% and shifts atoms by up to 0.05 Å, which is averaged out in the structure that is given. Before that averaging, Am has 12 O at 2.64 to 2.72 Å.", "The band gap is indirect, from the zone-boundary point k = (0, 0, 1.5) to a point near k = (0.23, 0.23, 0). Both edges of the gap belong to the majority spin. The least direct gap within one spin lies at a point near k = (0.33, 0.33, 0). r²SCAN puts the filled 5f levels of americium too high and the empty ones too low, so the real gap may be much wider than r²SCAN's, as it was by 1.5 to 2 eV in our tests of three dioxides. Here k is in the reciprocal axes of the conventional cell.", "Spin–orbit coupling changes the gap by at most a third, and on average narrows the direct gaps by under a third of the least one, so the bands are taken not to be inverted by it."]}, "run_times": {"relaxation_and_ground_state": ["r²SCAN single point, 4 runs (18 atoms, spin-polarised): from 39 s (50 k-points) to 75 s (5×5×5 k-mesh, light settings) on 4 vCPUs (Intel Xeon), summing to 3.7 min.", "r²SCAN single point, 11 runs (spin-polarised): from 18 s (18 atoms, 80 k-points, light settings) to 2.7 min (36 atoms, 90 k-points) on 16 vCPUs, summing to 11 min.", "r²SCAN relaxation, 3 runs (spin-polarised): from 74 s (18 atoms, 175 k-points, 7 steps) to 4.0 min (18 atoms, 75 k-points, 13 steps) on 16 vCPUs, summing to 8.5 min.", "r²SCAN single point with band energies, 3 runs (18 atoms, spin-polarised): from 29 s (48 k-points, bands at 17 k-points) to 65 s (150 k-points, bands at 141 k-points) on 16 vCPUs (Intel Xeon), summing to 2.4 min.", "r²SCAN+SOC single point with band energies, 2 runs (18 atoms, 48 k-points): 4.2 min (bands at 17 k-points) and 10 min (with a search for the band edges over many further k-points) on 16 vCPUs (Intel Xeon).", "Together these used 9.9 vCPU-hours."]}}